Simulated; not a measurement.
{"formula": "Ru2Zn6Ga", "space_group": "C2/m", "property": "Mössbauer parameters", "of": {"nucleus": "99Ru"}, "method": {"name": "r²SCAN", "program": "dft", "known_error": "In our tests its isomer shifts missed 11 measured ones by 0.06 mm/s on average, of a range of 1.9."}, "notes": ["The parameters are for atoms at rest. Velocities are for the γ ray of 89.4 keV. The coupling is eQVzz, for the excited level's tabulated quadrupole moment Q of +231 mb (Stone, IAEA, INDC(NDS)-0833, 2021).", "The hyperfine field rests on the calculated magnetic order, leaves out its orbital and dipolar parts, which can be as large, and isn't given as a value. In our tests on two oxides, with parallel spins, it was 0.9 and 2.9 times the measured one.", "The isomer shift is against Ru metal, from the density at the nucleus by a straight line that is fitted to the measured shifts of 11 sites. Four of those are complex ions, which we calculated in salts of our own choice. We haven't compared this nucleus's calculated couplings with measured ones.", "The gradients are those of the magnetic state, whose order, uneven filling of the orbitals or slight distortion can give a site a gradient or an asymmetry that the structure's symmetry forbids.", "Where the asymmetry is near 1, the signs and Vzz's axis say little."], "caution": "The crystal's structure or ground state is in some doubt; see the notes after the results.", "values": {"sites": {"Ru": {"isomer_shift_mm_per_s": -0.64, "quadrupole_coupling_mm_per_s": 0.5, "Vzz_1e21_V_per_m2": 6.44, "asymmetry": 0.99, "contact_hyperfine_field_T": null}}}, "structure": {"cell": {"a": 12.118, "b": 3.565, "c": 6.089, "beta": 109.82}, "sites": [["Ru", "4i", 0.4477, 0, 0.6988], ["Zn", "4i", 0.1054, 0, 0.6499], ["Zn", "4i", 0.2266, 0, 0.3417], ["Zn", "4i", 0.3286, 0, 0.0016], ["Ga", "2a", 0, 0, 0]], "relaxed_in": "r²SCAN", "starting_structure": "a calculated one from the Alexandria database"}, "ground_state": {"method": "r²SCAN", "program": "dft", "energy_above_hull_meV_per_atom": 83, "magnetic_order": "antiferromagnetic", "kind_of_order_is_decided_in_this_method": false}, "notes_on_the_results": {"notes": ["At Ru the asymmetry is so near 1 that the quadrupole coupling and Vzz have no sign.", "At Ru the calculation gives a contact hyperfine field of size 0.7 T.", "By Löwdin's projections, Ru's d orbitals hold 7.91 electrons, and dxy + dx²−y² − (dxz + dyz)/2 − dz² is −0.22, with z along the axis of Vzz. These counts move charge from anions to cations, so they compare only between sites with like neighbours, and to about 0.03 electron. A positive imbalance makes Vzz more positive, but uneven p orbitals, which aren't counted, often outweigh it.", "The remaining notes are on the crystal's structure and ground state.", "The magnetic order is undecided, since the lowest states are too close to rank with confidence. DFT often gives a metal weak moments that the real one lacks, so this one's may not be real.", "The ground state leaves out spin–orbit coupling, which is strong on Ru, and can change or remove the moments, and with them the order and any gap."]}, "run_times": {"this_property": ["r²SCAN single point with electric field gradients, 2 runs (18 atoms, spin-polarised): 96 s (384 k-points) and 3.1 min (864 k-points) on 16 vCPUs (AMD EPYC).", "r²SCAN single point (18 atoms, 384 k-points, spin-polarised): 1.9 min on 16 vCPUs (AMD EPYC).", "Together these used 1.8 vCPU-hours."]}}